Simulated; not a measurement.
{"material": "amorphous SiO₂/largely crystalline HfO₂ with an oxide layer of 75% V and 25% Sr", "family": "dipole layers between amorphous silica and largely crystalline hafnia", "design": {"dopant": "V", "codopant": "Sr", "share": 25}, "added_cations_1e14_per_cm2": {"Sr": 1.81, "V": 5.44}, "method": "Learned potentials made this structure. NEP89 quenched the two films, and PET-MAD relaxed them, and then, with every mass set to 25 u, melted the middle of the stack at 5000 K, held it at 3200 K for 4.5 ps, cooled it to 1400 K in 9 ps and then to 100 K, and relaxed it. r²SCAN at 500 eV (PAW, Γ point, dipole correction) then relaxed it for up to 12 steps, towards 0.12 eV/Å. Atoms tagged 0 stayed where the potentials put them, and those tagged 2 moved as one body. The undoped stacks' and crystalline oxides' values were calculated beforehand in the DFT code, with the same PAW files. A threshold shift is the vacuum step of a blank, which is the same stack with a layer of HfO₂, less this stack's.", "check_against_measurements": "This method missed its check: for six elements, differences between mean shifts were 0.32 V off, where 0.25 was allowed and predicting no change gives 0.44. That supports a large change's direction, and not its size. The other quantities are unchecked. Measured with Sr alone, in other stacks: the most negative of five caps of unknown dose (Kirsch et al., Applied Physics Letters, 2008), whose shifts were 0.25 to 0.6 V in size (Sivasubramani et al., VLSI Symposium 2007). No measured shift was compared for V.", "limits": "There is no silicon channel, gate metal or fixed charge, and the layer was put at the interface by hand. The potentials have no explicit long-range electrostatics. PET-MAD's energies favour large dipoles more than r²SCAN's do, so it probably exaggerates differences between layers. The slab's free faces can set its gap. The melt's height is fixed by an assumed volume for each oxide, which the added thickness mostly repeats.", "note": "This is one small glass. Its step scatters from glass to glass by 0.6 to 1.2 V, depending on the layer, so only the mean of many is a prediction. A state's shares are as the DFT code divides it among the atoms, and another division would give other shares.", "zero_of_the_shifts": "The blank only adds HfO₂ to HfO₂, which should shift nothing, yet its vacuum step lies 0.26 ± 0.05 V from that of the stack with no layer, for an unknown cause. So the zero of these shifts is unsure by about that much, and those from the blank were mostly more negative than the measured ones.", "threshold_shift_of_all_cells_V": {"mean": -0.378, "standard_error": 0.071, "cells": 126, "mean_from_the_stack_with_no_layer": -0.111}, "r2SCAN": {"vacuum_step_hafnia_less_silica_eV": -1.062, "slab_gap_eV": 1.468, "highest_filled_state_shares": {"Si": 0.0, "O": 0.95, "Hf": 0.05, "V": 0.0, "Sr": 0.0}, "lowest_empty_state_shares": {"Si": 0.01, "O": 0.24, "Hf": 0.0, "V": 0.74, "Sr": 0.0}, "threshold_shift_V": -0.632, "largest_force_left_eV_per_angstrom": 0.232, "dopants": {"Sr": {"effective_coordination_number": 5.97, "oxygen_bond_angstrom": 2.56, "share_of_its_oxygens_on_Si": 0.31, "share_of_its_oxygens_on_Hf": 0.54}, "V": {"effective_coordination_number": 3.86, "oxygen_bond_angstrom": 1.725, "share_of_its_oxygens_on_Si": 0.35, "share_of_its_oxygens_on_Hf": 0.39}}, "Si_O_Si_bridges": 43, "oxygens_on_one_Si": 10, "O_O_bonds": 0}, "structure_from_the_learned_potentials": {"cell_angstrom": [10.5, 10.5, 30.0], "elements": "Si O O O O O Si O O O O O Si Si O Si O O O Si O O O Si O Si Si Si O O Si Si O Si Si Si O O O Si Si O Si O O Si O O O O O Si O Si O O O O Si O Si O Si O O O O O O O O O O O O O O O Hf Hf O O O O O Hf Hf Hf Hf O O O O O O O Hf O Hf Hf O Hf O Hf Hf O O O O O Hf O O O O O O Hf O O O Hf O O Hf Hf O Hf O O Hf O Hf Hf O Hf O O O O O O Hf Hf V V O O O O V O Sr Sr V O O O O O V O O O O O O V O", "tags": "1101111100111111100001001000011101100010000010000010101010100010111001111112221212212121112122112122222122211121121221121211111222122122111222111111111111111111111111111", "positions_angstrom": [[0.339, 10.403, 13.695], [1.921, 5.183, 10.341], [5.498, 1.942, 7.887], [7.566, 5.396, 14.721], [9.998, 0.508, 14.965], [6.192, 8.54, 9.516], [2.37, 6.528, 9.546], [2.782, 7.913, 13.125], [8.62, 5.064, 6.787], [3.021, 6.167, 8.093], [6.034, 2.505, 11.505], [9.877, 5.034, 10.717], [6.178, 9.132, 11.017], [10.342, 2.194, 11.611], [4.225, 5.896, 12.827], [6.894, 3.97, 14.7], [10.076, 9.104, 13.006], [2.45, 4.68, 5.884], [6.457, 4.384, 8.116], [3.416, 8.642, 6.348], [3.221, 0.674, 7.527], [8.036, 6.016, 9.394], [1.993, 8.897, 7.144], [6.089, 3.212, 7.064], [0.826, 5.978, 12.658], [8.752, 9.887, 7.409], [2.376, 6.126, 6.578], [6.188, 8.374, 7.899], [5.011, 3.895, 6.061], [3.878, 1.776, 10.017], [3.952, 7.32, 12.099], [7.408, 3.127, 12.064], [9.232, 0.253, 6.11], [8.454, 5.741, 10.919], [0.785, 4.899, 11.443], [0.744, 7.982, 7.67], [3.233, 3.182, 7.879], [9.786, 8.64, 7.581], [1.102, 7.513, 9.208], [7.53, 5.58, 7.903], [8.826, 3.444, 6.688], [0.48, 1.343, 7.727], [0.002, 1.269, 6.167], [3.533, 9.895, 5.318], [3.406, 7.252, 10.568], [3.462, 3.5, 6.28], [7.404, 2.807, 6.217], [4.726, 8.61, 7.281], [8.807, 0.345, 8.728], [3.287, 2.171, 5.373], [5.338, 8.151, 12.023], [3.953, 1.818, 8.428], [0.268, 0.993, 12.533], [2.821, 0.724, 5.92], [2.556, 5.437, 14.771], [9.991, 2.781, 5.76], [7.447, 4.699, 11.665], [9.069, 2.975, 8.23], [8.606, 8.494, 12.613], [6.768, 6.92, 7.481], [9.789, 1.638, 8.787], [0.836, 6.633, 6.74], [4.797, 1.473, 11.319], [7.237, 9.408, 7.235], [5.423, 0.032, 11.035], [0.174, 1.83, 10.095], [0.791, 3.424, 12.08], [3.229, 7.18, 5.667], [1.272, 0.677, 5.406], [8.652, 7.044, 11.877], [8.734, 2.399, 11.533], [7.677, 9.386, 11.613], [0.524, 2.063, 20.156], [8.685, 5.361, 21.066], [1.223, 7.311, 19.632], [9.972, 5.356, 24.633], [1.915, 5.362, 24.672], [7.483, 3.613, 22.864], [2.262, 1.59, 19.231], [0.767, 0.106, 24.253], [1.79, 5.603, 17.346], [10.009, 3.605, 22.676], [1.916, 8.855, 24.672], [6.049, 9.159, 20.218], [4.716, 5.368, 24.614], [9.922, 0.213, 20.584], [3.347, 8.86, 23.138], [9.922, 3.749, 20.496], [0.225, 6.91, 17.392], [3.586, 8.851, 20.986], [4.718, 1.867, 24.616], [1.344, 8.55, 17.311], [10.009, 7.107, 22.676], [4.758, 7.112, 22.656], [3.356, 1.657, 20.916], [4.643, 0.524, 14.985], [8.6, 5.363, 23.16], [6.364, 1.607, 17.916], [8.599, 1.863, 23.16], [0.767, 7.108, 24.255], [7.485, 7.115, 22.865], [6.008, 0.116, 24.248], [4.716, 8.865, 24.612], [2.431, 8.817, 18.892], [0.768, 3.607, 24.255], [2.229, 0.108, 22.855], [4.757, 3.611, 22.66], [9.011, 1.83, 16.979], [2.201, 3.627, 18.795], [3.727, 5.58, 20.924], [6.009, 3.614, 24.247], [9.305, 7.721, 18.758], [8.777, 1.832, 21.096], [7.156, 5.365, 24.677], [4.209, 4.344, 16.242], [2.231, 3.611, 22.858], [9.972, 8.864, 24.632], [7.536, 8.617, 18.947], [6.614, 6.861, 19.393], [1.918, 1.857, 24.672], [6.222, 1.56, 20.486], [6.009, 7.115, 24.245], [9.024, 8.818, 20.988], [0.887, 5.158, 20.968], [4.924, 7.223, 20.476], [2.247, 3.711, 16.69], [3.634, 10.487, 18.852], [3.348, 1.86, 23.14], [7.159, 1.867, 24.682], [7.481, 0.117, 22.866], [2.283, 5.508, 19.544], [7.156, 8.866, 24.678], [3.347, 5.362, 23.14], [4.719, 0.132, 20.587], [2.228, 7.11, 22.853], [8.599, 8.866, 23.159], [7.076, 8.706, 16.967], [8.361, 0.16, 19.132], [10.074, 5.299, 18.865], [4.756, 0.113, 22.659], [9.976, 1.857, 24.629], [10.007, 0.104, 22.673], [9.968, 6.846, 20.544], [7.385, 7.28, 15.493], [1.715, 6.728, 13.947], [3.276, 1.018, 14.215], [5.383, 4.067, 14.05], [1.159, 10.211, 19.718], [6.71, 3.338, 16.169], [1.907, 10.306, 14.125], [5.22, 3.104, 17.358], [7.558, 2.877, 13.693], [7.774, 5.157, 18.093], [7.217, 0.525, 15.775], [4.406, 5.38, 14.587], [7.816, 8.493, 14.042], [5.28, 6.634, 15.246], [8.98, 6.688, 16.413], [1.248, 1.574, 17.291], [0.716, 7.302, 15.071], [7.422, 1.7, 19.327], [5.456, 4.079, 18.608], [3.758, 2.258, 17.554], [3.696, 7.183, 18.896], [3.789, 1.486, 12.572], [0.335, 3.438, 15.793], [2.675, 2.374, 14.971], [10.436, 1.826, 16.211], [8.258, 3.189, 19.198]]}, "structure_after_r2SCAN": {"cell_angstrom": [10.5, 10.5, 30.0], "elements": "Si O O O O O Si O O O O O Si Si O Si O O O Si O O O Si O Si Si Si O O Si Si O Si Si Si O O O Si Si O Si O O Si O O O O O Si O Si O O O O Si O Si O Si O O O O O O O O O O O O O O O Hf Hf O O O O O Hf Hf Hf Hf O O O O O O O Hf O Hf Hf O Hf O Hf Hf O O O O O Hf O O O O O O Hf O O O Hf O O Hf Hf O Hf O O Hf O Hf Hf O Hf O O O O O O Hf Hf V V O O O O V O Sr Sr V O O O O O V O O O O O O V O", "tags": "1101111100111111100001001000011101100010000010000010101010100010111001111112221212212121112122112122222122211121121221121211111222122122111222111111111111111111111111111", "positions_angstrom": [[0.117, 10.229, 13.666], [1.77, 5.054, 10.202], [5.498, 1.942, 7.887], [7.11, 4.844, 15.538], [9.758, 0.221, 14.971], [6.156, 8.529, 9.508], [2.3, 6.434, 9.527], [2.839, 7.93, 13.027], [8.62, 5.064, 6.787], [3.021, 6.167, 8.093], [5.965, 2.271, 11.573], [9.758, 4.882, 10.769], [6.061, 8.965, 11.053], [10.249, 2.125, 11.641], [3.901, 5.693, 12.873], [6.527, 3.539, 14.826], [9.85, 8.972, 12.965], [2.45, 4.68, 5.884], [6.457, 4.384, 8.116], [3.416, 8.642, 6.348], [3.221, 0.674, 7.527], [8.023, 5.994, 9.397], [1.993, 8.897, 7.144], [6.089, 3.212, 7.064], [0.864, 5.948, 12.522], [8.752, 9.887, 7.409], [2.376, 6.126, 6.578], [6.188, 8.374, 7.899], [5.011, 3.895, 6.061], [3.879, 1.677, 10.01], [3.91, 7.105, 12.086], [7.298, 3.026, 12.074], [9.232, 0.253, 6.11], [8.346, 5.61, 10.92], [0.719, 4.798, 11.402], [0.744, 7.982, 7.67], [3.233, 3.182, 7.879], [9.786, 8.64, 7.581], [1.08, 7.484, 9.202], [7.53, 5.58, 7.903], [8.826, 3.444, 6.688], [0.48, 1.343, 7.727], [0.002, 1.269, 6.167], [3.533, 9.895, 5.318], [3.364, 7.06, 10.56], [3.462, 3.5, 6.28], [7.404, 2.807, 6.217], [4.726, 8.61, 7.281], [8.807, 0.345, 8.728], [3.287, 2.171, 5.373], [5.362, 7.807, 11.965], [3.953, 1.818, 8.428], [0.066, 0.91, 12.592], [2.821, 0.724, 5.92], [2.357, 5.404, 14.872], [9.991, 2.781, 5.76], [7.273, 4.577, 11.589], [9.069, 2.975, 8.23], [8.406, 8.3, 12.68], [6.768, 6.92, 7.481], [9.789, 1.638, 8.787], [0.836, 6.633, 6.74], [4.685, 1.302, 11.364], [7.237, 9.408, 7.235], [5.194, -0.205, 11.183], [0.129, 1.781, 10.128], [0.729, 3.34, 12.099], [3.229, 7.18, 5.667], [1.272, 0.677, 5.406], [8.495, 6.867, 11.932], [8.646, 2.343, 11.535], [7.523, 9.249, 11.7], [0.118, 1.546, 20.191], [8.27, 4.839, 21.106], [0.784, 6.8, 19.644], [9.523, 4.829, 24.688], [1.466, 4.835, 24.727], [7.034, 3.087, 22.919], [1.871, 1.094, 19.272], [0.318, -0.421, 24.307], [1.464, 5.12, 17.414], [9.56, 3.078, 22.73], [1.467, 8.328, 24.727], [5.631, 8.641, 20.319], [4.267, 4.841, 24.668], [9.53, -0.286, 20.635], [2.898, 8.333, 23.192], [9.521, 3.225, 20.547], [-0.079, 6.418, 17.532], [3.144, 8.343, 21.029], [4.269, 1.34, 24.67], [1.002, 8.04, 17.361], [9.56, 6.581, 22.731], [4.309, 6.585, 22.71], [2.927, 1.128, 20.972], [4.366, 0.142, 14.957], [8.151, 4.836, 23.215], [5.992, 1.054, 17.986], [8.15, 1.336, 23.214], [0.318, 6.581, 24.309], [7.036, 6.588, 22.919], [5.559, -0.411, 24.302], [4.268, 8.338, 24.666], [2.058, 8.318, 18.967], [0.319, 3.08, 24.309], [1.78, -0.419, 22.909], [4.308, 3.084, 22.714], [8.647, 1.486, 16.992], [1.902, 3.124, 18.865], [3.307, 5.055, 20.991], [5.56, 3.088, 24.302], [8.796, 6.959, 18.804], [8.353, 1.304, 21.129], [6.708, 4.838, 24.732], [3.914, 3.953, 16.234], [1.782, 3.084, 22.912], [9.523, 8.337, 24.686], [7.171, 8.085, 19.126], [6.187, 6.354, 19.491], [1.47, 1.33, 24.726], [5.81, 1.047, 20.566], [5.56, 6.588, 24.299], [8.596, 8.282, 20.973], [0.48, 4.666, 21.076], [4.499, 6.701, 20.552], [1.976, 3.272, 16.747], [3.246, 9.996, 18.896], [2.899, 1.333, 23.195], [6.71, 1.34, 24.737], [7.032, -0.41, 22.92], [1.874, 4.982, 19.621], [6.708, 8.34, 24.732], [2.898, 4.836, 23.194], [4.302, -0.381, 20.653], [1.779, 6.584, 22.907], [8.15, 8.339, 23.213], [6.827, 8.158, 17.085], [7.978, -0.349, 19.181], [9.785, 4.642, 18.938], [4.307, -0.414, 22.713], [9.528, 1.33, 24.683], [9.558, -0.423, 22.728], [9.582, 6.287, 20.64], [7.211, 6.913, 15.568], [1.765, 6.718, 13.81], [3.065, 0.759, 14.17], [5.162, 3.874, 14.004], [0.749, 9.703, 19.749], [6.168, 2.429, 15.939], [1.687, 10.099, 14.06], [4.912, 2.515, 17.329], [7.474, 2.871, 13.694], [7.442, 4.733, 18.166], [6.876, 0.016, 15.871], [4.125, 5.12, 14.69], [7.612, 8.174, 14.108], [5.027, 6.392, 15.243], [8.977, 6.452, 16.188], [0.893, 1.143, 17.325], [0.731, 7.484, 14.714], [7.032, 1.197, 19.432], [5.209, 3.57, 18.504], [3.412, 1.766, 17.554], [3.288, 6.661, 18.971], [3.631, 1.35, 12.584], [0.076, 3.072, 15.844], [2.452, 2.074, 14.99], [10.097, 1.482, 16.252], [7.805, 2.709, 19.285]]}, "run_times": ["melt and quench of 2 cells with the learned potential PET-MAD, 64 runs (169 atoms): 2,301 to 7,429 s each on 4 vCPUs (AMD EPYC, Intel Xeon).", "r²SCAN relaxation, 128 runs (169 atoms): 111 to 795 s each on 16 vCPUs (AMD EPYC, Intel Xeon).", "HSE06 single point, 4 runs (169 atoms): 723 to 1,147 s each on 16 vCPUs (AMD EPYC, Intel Xeon)."]}